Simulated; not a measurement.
{"formula": "HfZrZn3", "space_group": "Cmcm", "property": "Bader charges", "method": {"name": "r²SCAN, with Bader's analysis of the density", "program": "our DFT code", "known_error": "In our tests on over 100 crystals, our DFT code's and VASP's mean charges of an element differed by 0.01 e in the median, and by about 0.3 e at most, in perchlorates, where our DFT code's match a calculation with all the electrons."}, "notes": ["Sites are numbered by element in the order of the structure's list, and are given only where an element's atoms differ by 0.05 e or more.", "A Bader charge is not an oxidation state: in a salt it's usually smaller, and in an alloy it also counts how the atoms share the space.", "Our own script averages the atoms' charges, and gives any maximum of the density on a bond between two like atoms of a non-metal or metalloid to those atoms.", "Electrons between the atoms, as in an electride, count as an atom's unless the density has a maximum there.", "The values leave out spin–orbit coupling."], "structure": {"cell": {"a": 3.25, "b": 25.584, "c": 4.204}, "sites": [["Hf", "4c", 0, 0.2149, 0.25], ["Zr", "4c", 0, 0.9268, 0.25], ["Zn", "4c", 0, 0.3267, 0.25], ["Zn", "4c", 0, 0.5239, 0.25], ["Zn", "4c", 0, 0.6203, 0.25]], "relaxed_in": "r²SCAN", "starting_structure": "a calculated one from the Alexandria database"}, "values": {"mean_charges_e": {"Hf": 1.05, "Zr": 1.39, "Zn": -0.81}, "charges_of_unlike_sites_e": {"Zn1": -1.01, "Zn2": -0.69, "Zn3": -0.74}, "mean_basin_volumes_Å3": {"Hf": 17.4, "Zr": 15.8, "Zn": 18.1}}, "ground_state": {"method": "r²SCAN", "program": "our DFT code", "energy_above_hull_meV_per_atom": 29, "magnetic_order": "none"}, "run_times": {"this_property": ["Our DFT code, r²SCAN single point with Bader charges (10 atoms, 540 k-points): 46 s on 4 vCPUs (AMD EPYC)."]}}